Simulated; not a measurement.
{"formula": "RbNdTa2O7", "space_group": "P4/mmm", "property": "orbital make-up of the electronic states", "method": {"name": "r²SCAN, with Löwdin's projections of the states", "program": "our DFT code", "known_error": "In our tests on 61 crystals, our DFT code and VASP agreed within 0.05 eV on a centre and 1 point on a share nine times in ten, but another choice of orbitals often changes a share by 10 to 60% of itself, and typically moves a centre by 0.1 eV, or by 0.3 for an early metal's d and 0.7 for a metal's p."}, "notes": ["Our DFT code projects the states on free atoms' orbitals, made orthogonal by Löwdin's method, and our own script averages over energy, so counts and shares are approximate.", "A shell's centre is the mean energy of the middle 80% of its filled states, over all its element's atoms, and its marks are the means around their 10% and 90% points. Its count includes its share of the bonds, so a formally empty shell has one too.", "What a shell has below the lowest energy that is counted, as in the 2s bands of N, O and F, is left out, so its count can be short.", "Energies are from the valence-band top, and states are counted down to −12 eV, or −17 for Rb 4p. A shell may have gaps between its marks, so its centre is a mean and needn't be a level. Weight in a distant band can pull a mark far out, and the centre too.", "The shares of the highest filled and the lowest empty state are means over any states that are degenerate with them. Those within 0.3 eV can differ, since a flatter band nearby can outweigh that state.", "The rest of the states lies in shells that aren't named, such as most elements' outer s, or in no orbital, as between the atoms. Most metals' empty p shells aren't projected on, so their neighbours' counts and shares take in part of that weight.", "The d shell of Nd is wide enough to take in part of the neighbours' states, so its weight in the filled states can be too high.", "These states are calculated without spin–orbit coupling, which would split Rb 4p and Ta 5d.", "The remaining notes are on the crystal's structure and ground state.", "Nd is calculated as trivalent, with its 4f electrons held in the core, so their moment and levels are left out. Its PAW file is pslibrary's, regenerated with an added f projector that was set by agreement with VASP.", "The gap in r²SCAN is usually too narrow, but the 4f levels that are left out, above all Pr's and Tb's, can really lie inside a wide gap, and make the real one narrower still.", "The ground state's values with spin–orbit coupling are our DFT code's without it, plus the changes that VASP finds in r²SCAN, since our DFT code can't add it with our PAW files that hold 4f electrons in the core."], "structure": {"cell": {"a": 3.864, "c": 11.187}, "sites": [["Rb", "1a", 0, 0, 0], ["Nd", "1b", 0, 0, 0.5], ["Ta", "2h", 0.5, 0.5, 0.2985], ["O", "1d", 0.5, 0.5, 0.5], ["O", "2h", 0.5, 0.5, 0.1388], ["O", "4i", 0, 0.5, 0.3381]], "relaxed_in": "r²SCAN", "starting_structure": "a calculated one from the Open Quantum Materials Database"}, "values": {"filled_shells": {"Rb 4p": {"electrons_per_atom": 6.0, "centre_eV": -8.99, "lower_mark_eV": -9.2, "upper_mark_eV": -8.7}, "Nd 5d": {"electrons_per_atom": 1.1, "centre_eV": -2.95, "lower_mark_eV": -5.0, "upper_mark_eV": -0.9}, "Ta 5d": {"electrons_per_atom": 2.4, "centre_eV": -3.88, "lower_mark_eV": -5.5, "upper_mark_eV": -1.5}, "O 2p": {"electrons_per_atom": 4.9, "centre_eV": -2.46, "lower_mark_eV": -5.0, "upper_mark_eV": -0.6}}, "shares_within_0.3_eV_of_the_valence_band_top_percent": {"O 2p": 95, "Nd 5d": 2, "Ta 5d": 1, "the rest": 3}, "shares_within_0.3_eV_of_the_conduction_band_bottom_percent": {"Ta 5d": 91, "Nd 5d": 6, "O 2p": 3, "the rest": 1}, "shares_of_the_highest_filled_state_percent": {"O 2p": 98, "the rest": 2}, "shares_of_the_lowest_empty_state_percent": {"Ta 5d": 92, "Nd 5d": 8}}, "ground_state": {"method": "r²SCAN", "program": "our DFT code", "energy_above_hull_meV_per_atom": 42, "magnetic_order_without_4f_moments": "none"}, "notes_on_the_results": {"notes": ["The highest energy at which Rb 4p holds most of the states is −8.65 eV, and the next band begins 2.75 eV above that."]}, "run_times": {"this_property": ["Our DFT code, r²SCAN single point with density of states (11 atoms, 147 k-points, 980-point k-mesh for the density of states): 8 s on 16 vCPUs (AMD EPYC)."]}}